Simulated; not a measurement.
{"formula": "TlAuSnS3", "space_group": "P2_1/m", "property": "effective masses", "method": {"name": "r²SCAN+rVV10 without spin–orbit coupling or phonons, as the bare bands' conductivity masses, averaged over each edge's carriers at 300 K", "program": "The DFT code and BoltzTraP2 26.3.1", "known_error": "In our tests against HSE06 with spin–orbit coupling, r²SCAN's mean masses were 8% off for the electrons of 12 semiconductors and 13% off for the holes of nine, which were mostly too light."}, "notes": ["A carrier's mass is the harmonic mean over directions.", "The distance to the next band is the least at one k-point, among the states within 0.1 eV of the edge.", "Spin–orbit coupling on its heavy atoms can change the masses markedly.", "Coordinates of k are in the reciprocal axes of the conventional cell.", "The remaining notes are on the crystal's structure and ground state.", "Without spin–orbit coupling, a narrow gap in r²SCAN+rVV10 of a compound of Sb, Te, Hg or Tl can be too wide as well as too narrow."], "caution": "Some of these results are doubtful; see the notes after them.", "values": {"electron_mass_mₑ": 0.6, "electron_masses_by_direction_mₑ": {"along b": 0.34, "along c": 0.62, "normal to the bc plane": 2.3}, "electron_density_of_states_mass_mₑ": 1.7, "effective_density_of_conduction_states_at_300_K_per_cm3": 5.5e+19, "conduction_bottom_at": "near k = (0, 0.4, 0)", "distance_to_the_next_conduction_band_eV": 0.21, "hole_mass_mₑ": 1.6, "hole_masses_by_direction_mₑ": {"along b": 0.9, "at 7° from [10−1]": 1.7, "along [101]": 4.4}, "hole_density_of_states_mass_mₑ": 4.0, "effective_density_of_valence_states_at_300_K_per_cm3": 2e+20, "valence_top_at": "zone-boundary point k = (0.5, 0, 0)", "distance_to_the_next_valence_band_eV": 0.01}, "structure": {"cell": {"a": 8.799, "b": 3.796, "c": 9.777, "beta": 111.12}, "sites": [["Tl", "2e", 0.2048, 0.25, 0.1793], ["Au", "2e", 0.5549, 0.25, 0.9021], ["Sn", "2e", 0.8442, 0.25, 0.3383], ["S", "2e", 0.3558, 0.25, 0.67], ["S", "2e", 0.8173, 0.25, 0.0769], ["S", "2e", 0.9328, 0.25, 0.6181]], "relaxed_in": "r²SCAN+rVV10", "starting_structure": "a calculated one from the Open Quantum Materials Database"}, "ground_state": {"method": "r²SCAN+rVV10", "program": "dft", "energy_above_hull_meV_per_atom": 55, "magnetic_order": "none"}, "notes_on_the_results": {"notes": ["HSE06 puts the valence top near k = (0, 0.14, 0), so the holes' masses may differ from these."]}, "run_times": {"this_property": ["r²SCAN+rVV10 single point with band energies, 6 runs (12 atoms, 72 k-points): from 8 s (bands at 284 k-points) to 22 s (bands at 258 k-points) on 16 vCPUs, summing to 84 s.", "r²SCAN+rVV10 single point with band energies (12 atoms, 72 k-points, bands at 1 k-point): 24 s on 4 vCPUs (Intel Xeon).", "BoltzTraP2, band interpolation and Boltzmann transport (12 atoms, 5 bands, 804 irreducible k-points): 32 s on 4 vCPUs (AMD EPYC).", "Together these used 26 vCPU-minutes."]}}